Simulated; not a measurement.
{"material": "amorphous Sb₂₃Ge₇Se₄₆Te₂₄", "nominal_atomic_percent": {"Ge": 7.0, "Sb": 23.0, "Se": 46.0, "Te": 24.0}, "how_its_cells_were_made": "A learned potential (a NEP) cooled 6 melts of about 100 atoms (starting temperature 1200 K) at 0.7 K/ps, under 0.3 GPa, and another, PET-MAD, annealed them. VASP, in r²SCAN+rVV10 without spin, then relaxed each glass's atoms and volume at 0 K. The melts were cooled under a load, which was chosen to bring six trial glasses near their measured densities. So fast a quench leaves more disorder than a real glass has, and the composition may really crystallise or unmix.", "cell": "Number 4 of 6. One cell's values scatter about the glass's.", "atoms_in_the_cell": {"Ge": 7, "Sb": 24, "Se": 48, "Te": 25}, "structure": {"method": "A learned potential's quench, last relaxed in r²SCAN+rVV10 by our DFT code.", "cubic_cell_side_angstrom": 14.854, "positions_angstrom": {"Ge": [[4.04, 10.91, 5.55], [0.24, 2.09, 6.46], [9.86, 9.31, 1.84], [6.5, 2.49, 7.62], [9.01, 14.13, 14.02], [13.59, 7.4, 7.52], [0.46, 11.17, 1.0]], "Sb": [[8.91, 0.19, 2.82], [2.47, 3.1, 9.77], [13.18, 8.35, 0.43], [5.65, 7.65, 5.62], [7.9, 11.38, 4.52], [5.05, 5.82, 10.88], [6.81, 4.41, 4.42], [13.57, 1.06, 9.39], [3.47, 0.68, 6.47], [10.57, 2.8, 7.69], [1.85, 14.76, 14.21], [8.53, 7.77, 10.46], [12.04, 0.25, 4.94], [2.14, 4.67, 13.26], [7.89, 10.26, 13.72], [1.37, 11.44, 7.53], [12.61, 0.15, 12.94], [2.5, 7.73, 0.44], [8.07, 4.75, 0.42], [9.18, 13.53, 10.44], [0.06, 6.86, 10.59], [4.43, 12.0, 14.46], [12.33, 12.17, 2.62], [6.77, 11.34, 8.4]], "Se": [[0.97, 0.7, 11.93], [0.95, 6.77, 8.06], [0.67, 14.84, 7.4], [11.63, 1.76, 11.15], [3.59, 5.23, 8.76], [13.45, 12.93, 4.86], [9.2, 13.64, 5.02], [2.8, 11.28, 1.58], [6.01, 8.07, 9.86], [5.14, 9.55, 3.91], [2.51, 12.05, 12.7], [6.49, 4.96, 7.66], [8.43, 1.87, 8.85], [11.64, 0.25, 7.78], [10.48, 7.09, 1.21], [14.18, 13.22, 0.89], [3.25, 9.59, 7.36], [2.93, 13.07, 9.02], [0.36, 4.18, 11.27], [10.4, 10.04, 3.98], [4.73, 1.37, 8.8], [5.65, 12.57, 6.05], [2.4, 3.05, 6.1], [0.16, 9.77, 13.97], [7.37, 14.08, 12.31], [13.97, 1.99, 4.38], [2.11, 8.24, 3.05], [10.9, 13.01, 13.14], [3.95, 3.06, 11.95], [8.32, 10.05, 6.71], [14.17, 10.15, 2.85], [2.95, 6.97, 12.04], [13.94, 3.38, 8.09], [8.83, 10.95, 10.36], [6.64, 3.31, 2.0], [0.51, 6.15, 0.2], [8.22, 13.04, 1.13], [5.34, 9.83, 13.31], [11.26, 10.27, 0.16], [0.15, 9.78, 10.1], [8.58, 7.83, 13.08], [4.53, 5.71, 4.3], [12.72, 5.72, 5.99], [11.44, 0.22, 2.18], [7.55, 9.46, 1.34], [2.04, 12.04, 5.0], [7.6, 13.75, 8.38], [13.18, 9.64, 6.75]], "Te": [[6.02, 1.54, 5.23], [4.01, 11.45, 10.64], [9.8, 2.73, 4.96], [4.49, 1.05, 14.43], [12.62, 4.09, 1.34], [1.88, 2.93, 2.53], [4.02, 5.26, 0.76], [10.45, 5.15, 3.01], [8.79, 4.95, 10.6], [14.27, 13.3, 11.33], [13.1, 7.02, 3.88], [11.28, 10.35, 8.33], [0.93, 6.35, 4.15], [9.8, 1.7, 14.65], [4.83, 14.75, 2.12], [6.07, 6.47, 14.18], [0.63, 2.43, 0.1], [2.28, 0.26, 3.16], [11.8, 4.51, 13.65], [7.71, 2.87, 13.21], [12.2, 6.62, 9.52], [9.0, 5.61, 7.82], [8.21, 7.03, 4.51], [12.37, 7.15, 12.83], [12.78, 10.64, 10.79]]}}, "density": {"method": "The volume that VASP's r²SCAN+rVV10 gave after the learned potential's quench.", "known_error": "It was about 4% under the measured density in 32 chalcogenide glasses and films.", "g_per_cm3": 5.28}, "thermal_conductivity": {"method": "Calculated by the harmonic theory of Allen and Feldman, in r²SCAN+rVV10 without spin, by our plane-wave PAW DFT code. That relaxed the cell's atoms again at its volume, to 0.003 eV/Å, and found its force constants by perturbation theory, at 300 eV and Γ. They were interpolated to 4×4×4 wavevectors. The long-ranged forces of the Born charges are left out in this cell, where the filled and empty levels at that k-point, which may be a defect's, lie within 0.5 eV, and the levels there are smeared by 0.05 eV. A mode's diffusivity sums its couplings to the others by the heat flux, and we gave that sum's delta function a Gaussian's standard deviation of 0.3 meV, which is four spacings of the lower half of the modes. The modes have Bose–Einstein statistics, and the structure is frozen at every temperature. Anharmonicity, the long free paths of sound waves, any electrons' heat and a film's interfaces are left out.", "known_error": "It usually reads low, and it failed its check on changes. For about 35 chalcogenide glasses and films at room temperature, it gave a median of about 0.75 of the measured value, and 0.6 to 1.15 for eight in ten. Most bulk selenides read about 0.7, as did Ge₂Sb₂Te₅, the best-measured film, while one laboratory's films and two Te-rich glasses mostly read high. It followed the changes among bulk Ge–Ga–Se glasses, but among like tellurides it did worse than assuming none. Other temperatures are unchecked, and many such glasses soften or crystallise below 600 K.", "at_300_k_w_per_m_k": 0.149, "along_x_y_and_z_at_300_k_w_per_m_k": [0.15, 0.138, 0.159], "by_temperature_w_per_m_k": {"100 K": 0.139, "150 K": 0.145, "200 K": 0.147, "250 K": 0.148, "300 K": 0.149, "400 K": 0.15, "500 K": 0.15, "600 K": 0.15}}, "run_times": ["r²SCAN+rVV10 relaxation, perturbation theory and Allen–Feldman sums in our DFT code (104 atoms): 3,145 s on 16 vCPUs (AMD EPYC)."]}